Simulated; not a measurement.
{"title": "Co-reactant's ligand exchange, on β-Si₃N₄(0001) with 6.0 NH₂ and 6.0 NH per nm²: first HfCp(NMe₂)₃ binds at N–H and loses NMe₂ as HNMe₂; and in this step N₂H₄ replaces the grafted group's NMe₂ with NHNH₂, releasing HNMe₂", "sort": "co-reactant's ligand exchange", "process": "Steps of this sort occur in a co-reactant's half-cycle of atomic layer deposition. These molecules and this surface are one of many combinations that were calculated for comparison, and need not be a working process.", "equation": "N–Hf(C₅H₅)(NMe₂)₂* + N₂H₄ → N–Hf(C₅H₅)(NMe₂)(NHNH₂)* + HNMe₂", "notation": "A star marks what is bound to the surface. The atoms before a grafted atom count the surface's hydrogens that its ligands have taken, and it may be bonded to more. Cp is cyclopentadienyl and NMe₂ is dimethylamido.", "surface": "β-Si₃N₄(0001) with 6.0 NH₂ and 6.0 NH per nm², carrying the product of N–H* + HfCp(NMe₂)₃ → N–Hf(C₅H₅)(NMe₂)₂* + HNMe₂. Its Hf atom is bonded to one NH of the face's own", "molecules": ["HfCp(NMe₂)₃, (cyclopentadienyl)tris(dimethylamido)hafnium", "N₂H₄, hydrazine", "HNMe₂, dimethylamine"], "series": [{"series": "on several surfaces: first HfCp(NMe₂)₃ binds at X–H and loses NMe₂ as HNMe₂; and in this step N₂H₄ replaces the grafted group's NMe₂ with NHNH₂, releasing HNMe₂", "what_changes": "the surface", "here": "β-Si₃N₄(0001) with 6.0 NH₂ and 6.0 NH per nm²"}, {"series": "on β-Si₃N₄(0001) with 6.0 NH₂ and 6.0 NH per nm²: first M(C₅H₅)(NMe₂)₃ binds at N–H and loses NMe₂ as HNMe₂; and in this step N₂H₄ replaces the grafted group's NMe₂ with NHNH₂, releasing HNMe₂", "what_changes": "the central atom M", "here": "Hf"}, {"series": "on β-Si₃N₄(0001) with 6.0 NH₂ and 6.0 NH per nm²: first a precursor of Hf binds at N–H and loses NMe₂ as HNMe₂; and in this step N₂H₄ replaces the grafted group's NMe₂ with NHNH₂, releasing HNMe₂", "what_changes": "the rest of the precursor", "here": "HfCp(NMe₂)₃"}, {"series": "on β-Si₃N₄(0001) with 6.0 NH₂ and 6.0 NH per nm²: first HfCp(NMe₂)₃ binds at N–H and loses NMe₂ as HNMe₂; and in this step HY replaces the grafted group's NMe₂ with Y, releasing HNMe₂", "what_changes": "the molecule HY", "here": "N₂H₄"}], "method": {"slab": "The slab was cut from the bulk crystal, with five atomic planes. Its lowest layers are held at the bulk's places, and their cut bonds are capped with H. Its top was annealed with the learned potential PET-MAD-S 1.6, and r²SCAN+rVV10 then chose among several forms. The cell has r²SCAN+rVV10's own lattice constants. The crystal's own narrow channels run straight through the slab, to its held back. For this record DFT relaxed all but the 60 held atoms of the slab's 187 (HfSi₄₅C₉H₆₁N₇₁), in a periodic cell of 13.16 by 13.16 Å at 120° (1.50 nm²) that is 27.5 Å high.", "dft": "Plane-wave PAW DFT in our DFT code, with a cutoff of 510 eV (around which the plane waves fade out), the Γ point alone, Gaussian smearing of 0.01 eV and a dipole correction. Each gas is one molecule in a box, at the same cutoff. Structures were converged on r²SCAN+rVV10's own forces, to 0.03 eV/Å unless a doubt says otherwise, by our optimiser, in which a learned potential only chooses the next point. Each energy is then a single point with a search for lower electronic states, magnetic ones included. The values in HSE06-D3(BJ), rev-vdW-DF2, RPBE and ωB97M-V are such single points on r²SCAN+rVV10's structures, and not those methods' own minima or saddles. RPBE has no dispersion term, so can put a state that dispersion binds, as it does a large adsorbed molecule, far too high.", "search": "Paths were searched with the potential PET-MAD (PET-MAD-S 1.6, learned from r²SCAN without spin), with D3(BJ) added. From 8 choices of reacting atoms it relaxed 206 poses with the bonds half made, tried to climb from 32 of them to saddles, and drove the bonds from 20 other starts, and found 33 paths, repeats included. The choices were of these sorts: at the grafted Hf, with the molecule's hydrogen going straight to the NMe₂; at the grafted Hf, with the molecule's proton passed on by an NH₂ bonded to one Si; at the grafted Hf, with the molecule's proton passed on by an NH bonded to two Si; at the grafted Hf, with the molecule's proton passed on by an NH bonded to one Hf and one Si. A second learned potential made 153 further searches for saddles and relaxed 200 poses of the adsorbed gas. 8 of the lowest paths were then tried in DFT. The record gives one that runs downhill from the gas if there is one, and otherwise the lowest, preferring those without side reactions. Each saddle has a negative curvature in DFT, and was followed down on both sides. A lower path, or another reaction altogether, may exist. Any barrier between the gas and the path's start wasn't searched for in DFT. For the product, DFT also began from a like step's form, with this step's elements put in and relaxed on a learned potential.", "zero_point_terms": "They are harmonic, from the vibrations of 16 atoms at and around the reacting bonds, with all the others held. Each is for r²SCAN+rVV10's own states, and needn't suit a method whose value is between others.", "warnings": "The optimiser's points go through the program's interface for dynamics, which can warn of a trajectory's energy whenever the search jumps to an unrelated structure. A real change of electronic state at a given structure shows against its single point, and is then listed as a doubt."}, "known_errors": ["This sort of step missed our check against measurements. Against 4 measured apparent activation energies, of silanes with silica's OH and of water with Al–CH₃, with zero-point terms added, r²SCAN+rVV10 was off by 0.27 eV on average (31% of their mean size), and too low in 2. On the same structures the error was 0.26 eV (30%) in HSE06-D3(BJ), 0.28 eV (33%) in rev-vdW-DF2, 0.48 eV (56%) in RPBE. Of 5 differences over 0.3 eV between those cases, r²SCAN+rVV10 had the right sign in 3, and was off by 0.45 eV (55%) on average. One reference was measured in supercritical CO₂, and one is our slope through two measured rates. No barrier of a metal precursor, or on a nitride, was checked. As a rough test of energies, one molecule's ligand exchanges in r²SCAN+rVV10 released this share of a whole cycle's measured heat, which includes the film's condensation: 72% for Al₂O₃.", "In 97 random steps of this kind, searched with one potential, a second search with twice the tries found a path more than 0.1 eV lower, or one with no barrier, in 16, where barriers averaged 0.9 eV. Three slower ones hadn't ended, and neither search can find a mechanism that wasn't among its routes.", "On our structures, mostly of non-metals, VASP's single points repeated 133 of r²SCAN+rVV10's barriers to 0.008 eV on average (1% of their mean size), and 159 reaction energies to 0.012 eV (1%). A finer k-mesh moved such values by under 0.01 eV on average (under 1%), and by 0.17 eV at most.", "Energies are electronic ones, extrapolated to no smearing, with no zero-point, thermal or entropy terms and no spin–orbit coupling. They hold for this slab and coverage, and the slab's size wasn't varied for this case."], "reacting_bonds": {"site_and_mechanism": "at the grafted Hf, with the molecule's hydrogen going straight to the NMe₂", "bonds_to_form": ["H190–N180", "Hf159–N188"], "bonds_to_break": ["N188–H190"], "bonds_free_to_break_or_stay": ["Hf159–N180"]}, "outcome": "One saddle was found on the path.", "values": [{"quantity": "barrier", "definition": "The energy of the saddle less that of the adsorbed complex. The path itself starts 0.06 eV above the latter, and no barrier between those two was calculated.", "eV": {"r²SCAN+rVV10": 0.93, "HSE06-D3(BJ)": 0.98, "rev-vdW-DF2": 0.91, "RPBE": 1.2, "ωB97M-V": 1.05}, "agreement": "The slab's 4 methods with dispersion span 0.14 eV, or 15% of r²SCAN+rVV10's value.", "zero_point_term_to_add_eV": {"r²SCAN+rVV10": -0.14}}, {"quantity": "saddle's energy from the gas", "definition": "The energy of the saddle less that of the reactants apart. It's negative where the saddle lies below the gas's level.", "eV": {"r²SCAN+rVV10": 0.39, "HSE06-D3(BJ)": 0.47, "rev-vdW-DF2": 0.46, "RPBE": 1.32, "ωB97M-V": 0.54}, "agreement": "The slab's 4 methods with dispersion agree on the sign, and span 0.15 eV, or 38% of r²SCAN+rVV10's value. RPBE, without dispersion, has the same sign as r²SCAN+rVV10.", "zero_point_term_to_add_eV": {"r²SCAN+rVV10": -0.08}}, {"quantity": "reverse barrier", "definition": "The energy of the saddle less that of the path's end.", "eV": {"r²SCAN+rVV10": 0.48, "HSE06-D3(BJ)": 0.44, "rev-vdW-DF2": 0.43, "RPBE": 0.5, "ωB97M-V": 0.59}, "agreement": "The slab's 4 methods with dispersion span 0.16 eV, or 33% of r²SCAN+rVV10's value.", "zero_point_term_to_add_eV": {"r²SCAN+rVV10": -0.17}}, {"quantity": "largest rise", "definition": "Each method's own largest rise from one state to a later one, between the reactants and the products, among the states that it calculated. In r²SCAN+rVV10 it's from the adsorbed complex to the saddle.", "eV": {"r²SCAN+rVV10": 0.93, "HSE06-D3(BJ)": 0.98, "rev-vdW-DF2": 0.91, "RPBE": 1.32, "ωB97M-V": 1.05}, "agreement": "The slab's 4 methods with dispersion span 0.14 eV, or 15% of r²SCAN+rVV10's value.", "zero_point_term_to_add_eV": {"r²SCAN+rVV10": -0.14}}, {"quantity": "adsorption energy", "definition": "The energy of the adsorbed complex less that of the reactants apart. It's negative where the gas binds, before it reacts. Only places near the reacting sites were searched.", "eV": {"r²SCAN+rVV10": -0.53, "HSE06-D3(BJ)": -0.5, "rev-vdW-DF2": -0.46, "RPBE": 0.12, "ωB97M-V": -0.51}, "agreement": "The slab's 4 methods with dispersion agree on the sign, and span 0.07 eV, or 13% of r²SCAN+rVV10's value. RPBE, without dispersion, has the opposite sign to r²SCAN+rVV10.", "zero_point_term_to_add_eV": {"r²SCAN+rVV10": 0.06}}, {"quantity": "reaction energy", "definition": "The energy of the products apart less that of the reactants apart. It's negative where the step releases energy. The surface after was relaxed from this path's end, and may not be in its lowest form.", "eV": {"r²SCAN+rVV10": -0.06, "HSE06-D3(BJ)": -0.08, "rev-vdW-DF2": -0.11, "RPBE": -0.44, "ωB97M-V": 0.02}, "agreement": "The slab's 4 methods with dispersion lie on both sides of zero, and span 0.13 eV. RPBE, without dispersion, has the same sign as r²SCAN+rVV10.", "zero_point_term_to_add_eV": {"r²SCAN+rVV10": -0.01}}, {"quantity": "reaction energy to the lowest product found", "definition": "The same equation's energy, to the lowest product found, which DFT relaxed from a form that this or a like step had reached. This case's series take this value. In it N188 is bonded to H191, N189 and Hf159.", "eV": {"r²SCAN+rVV10": -0.48, "HSE06-D3(BJ)": -0.43, "rev-vdW-DF2": -0.45, "RPBE": -0.49, "ωB97M-V": -0.43}, "agreement": "The slab's 4 methods with dispersion agree on the sign, and span 0.05 eV, or 10% of r²SCAN+rVV10's value. RPBE, without dispersion, has the same sign as r²SCAN+rVV10."}, {"quantity": "reaction energy before anything leaves", "definition": "The energy of the path's end less that of the reactants apart.", "eV": {"r²SCAN+rVV10": -0.08, "HSE06-D3(BJ)": 0.03, "rev-vdW-DF2": 0.03, "RPBE": 0.82, "ωB97M-V": -0.06}, "agreement": "The slab's 4 methods with dispersion lie on both sides of zero, and span 0.11 eV. RPBE, without dispersion, has the opposite sign to r²SCAN+rVV10.", "zero_point_term_to_add_eV": {"r²SCAN+rVV10": 0.09}}, {"quantity": "desorption energy of what leaves", "definition": "The energy of the products apart less that of the path's end. It includes the surface's relaxation afterwards, and no barrier to it was searched for.", "eV": {"r²SCAN+rVV10": 0.02, "HSE06-D3(BJ)": -0.11, "rev-vdW-DF2": -0.14, "RPBE": -1.26, "ωB97M-V": 0.07}, "agreement": "The slab's 4 methods with dispersion disagree on the sign, and span 0.21 eV.", "zero_point_term_to_add_eV": {"r²SCAN+rVV10": -0.1}}], "rate_constants": {"about": "log₁₀ of rates in s⁻¹ over one saddle at one site, by harmonic transition-state theory. Each takes its method's energies, and r²SCAN+rVV10's quantum vibrations of the atoms that the zero-point terms cover, with those under 50 cm⁻¹ raised to that. The spread is that of the methods with dispersion. It isn't the whole error, since tunnelling, other paths, anharmonic motion and the other atoms' entropy are left out. None is given where a barrier is too low for the theory, or from a molecule that the method binds by under 3kT. They haven't been checked against measurements, and aren't rates of growth or etching.", "tables": [{"of": "From the gas over the saddle. It's for a free site and an ideal gas at 1 Torr, and holds while adsorbed molecules mostly desorb again. None is given where they would mostly fill the site.", "rates": [{"celsius": 100, "log10_per_second": {"r²SCAN+rVV10": -2.9, "HSE06-D3(BJ)": -3.9, "rev-vdW-DF2": -3.7, "RPBE": -15.4, "ωB97M-V": -4.8}, "spread_in_decades": 1.9}, {"celsius": 200, "log10_per_second": {"r²SCAN+rVV10": -1.9, "HSE06-D3(BJ)": -2.7, "rev-vdW-DF2": -2.5, "RPBE": -11.8, "ωB97M-V": -3.4}, "spread_in_decades": 1.5}, {"celsius": 300, "log10_per_second": {"r²SCAN+rVV10": -1.2, "HSE06-D3(BJ)": -1.9, "rev-vdW-DF2": -1.7, "RPBE": -9.4, "ωB97M-V": -2.5}, "spread_in_decades": 1.3}, {"celsius": 400, "log10_per_second": {"r²SCAN+rVV10": -0.7, "HSE06-D3(BJ)": -1.3, "rev-vdW-DF2": -1.1, "RPBE": -7.6, "ωB97M-V": -1.8}, "spread_in_decades": 1.1}]}, {"of": "From the adsorbed complex over the saddle. The molecule can desorb instead, so this doesn't rank gases by how readily they react.", "rates": [{"celsius": 100, "log10_per_second": {"r²SCAN+rVV10": 1.5, "HSE06-D3(BJ)": 0.8, "rev-vdW-DF2": 1.7, "RPBE": null, "ωB97M-V": -0.2}, "spread_in_decades": 1.9}, {"celsius": 200, "log10_per_second": {"r²SCAN+rVV10": 3.7, "HSE06-D3(BJ)": 3.2, "rev-vdW-DF2": 3.9, "RPBE": null, "ωB97M-V": 2.4}, "spread_in_decades": 1.5}, {"celsius": 300, "log10_per_second": {"r²SCAN+rVV10": 5.2, "HSE06-D3(BJ)": 4.8, "rev-vdW-DF2": 5.4, "RPBE": null, "ωB97M-V": 4.2}, "spread_in_decades": 1.2}, {"celsius": 400, "log10_per_second": {"r²SCAN+rVV10": 6.3, "HSE06-D3(BJ)": 5.9, "rev-vdW-DF2": 6.4, "RPBE": null, "ωB97M-V": 5.4}, "spread_in_decades": 1.0}]}]}, "states": {"about": "All of these are r²SCAN+rVV10's, unless a key names another method. An atom's number is its place in the cell, and a bonded neighbour is any atom within about 1.3 times the sum of the covalent radii, which at a saddle can be a mere contact. Energies count from the surface before the step, with any arriving gas far away. An imaginary wavenumber is from DFT's curvature along a direction that the optimiser's model gave, so its size is a lower limit. Stiff vibrations are the harmonic ones above 1300 cm⁻¹, of the atoms around the reacting bonds alone. A slab's gap and edges are those of the whole thin slab at its k-points, surface states and underside included, so they aren't the material's own. Where a molecule has no bound empty level, its LUMO is a state of its box. The dipole is the whole cell's, and is positive where its positive end is on top.", "in_order": [{"state": "the surface before the step", "is": "a minimum", "lengths_Å": {"Hf159–N180": 2.04}, "bonded_neighbours_Å": {"Hf159": "N180 2.04, N134 2.06, N171 2.07, C163 2.53, C164 2.54, C162 2.55, C160 2.55, C161 2.56", "N180": "C181 1.45, C179 1.45, Hf159 2.04"}, "bader_charges_e": {"Hf159": 2.38, "N180": -1.26}, "gap_eV": {"r²SCAN+rVV10": 3.46, "HSE06-D3(BJ)": 4.16}, "band_edges_from_the_vacuum_eV": {"r²SCAN+rVV10": {"highest_filled": -4.3, "lowest_empty": -0.84}, "HSE06-D3(BJ)": {"highest_filled": -4.88, "lowest_empty": -0.72}}, "dipole_e_Å": 0.72}, {"state": "the arriving gas", "is": "a molecule of N₂H₄", "lengths_Å": {"N188–H190": 1.02}, "stiff_vibrations_per_cm": [1305, 1338, 1673, 1686, 3441, 3453, 3547, 3556], "bonded_neighbours_Å": {"N188": "H191 1.01, H190 1.02, N189 1.43", "H190": "N188 1.02"}, "bader_charges_e": {"N188": -0.69, "H190": 0.33}, "homo_lumo_gap_eV": {"r²SCAN+rVV10": 5.77, "HSE06-D3(BJ)": 6.32}}, {"state": "the adsorbed complex", "is": "a minimum off the path, the lowest that was found with the gas whole, which may lie at another site", "energy_eV": -0.53, "lengths_Å": {"N188–H190": 1.02, "H191–N135": 2.4, "H191–H126": 2.15}, "bonded_neighbours_Å": {"H126": "N102 1.02", "N135": "H140 1.01, H137 1.01, Si87 1.74", "N188": "H190 1.02, H191 1.02, N189 1.44", "H190": "N188 1.02", "H191": "N188 1.02"}, "bader_charges_e": {"H126": 0.4, "N135": -1.56, "N188": -0.72, "H190": 0.35, "H191": 0.36, "sum over the atoms from the gas": -0.01}, "gap_eV": {"r²SCAN+rVV10": 3.83, "HSE06-D3(BJ)": 4.4}, "dipole_e_Å": 0.44}, {"state": "the path's start", "is": "a minimum", "energy_eV": -0.48, "lengths_Å": {"H190–N180": 2.97, "Hf159–N188": 2.44, "N188–H190": 1.02, "Hf159–N180": 2.12}}, {"state": "the saddle", "is": "a saddle", "energy_eV": 0.39, "lengths_Å": {"H190–N180": 1.24, "Hf159–N188": 2.39, "N188–H190": 1.32, "Hf159–N180": 2.33}, "angles_deg": {"N188–H190–N180": 149, "Hf159–N180–H190": 75, "H190–N188–Hf159": 72, "N180–Hf159–N188": 63}, "imaginary_wavenumber_per_cm": 990, "bonded_neighbours_Å": {"Hf159": "N134 2.06, N171 2.09, N180 2.33, N188 2.39, C162 2.51, C161 2.51, C163 2.52, C160 2.55, C164 2.56", "N180": "H190 1.24, C179 1.45, C181 1.46, Hf159 2.33", "N188": "H191 1.02, H190 1.32, N189 1.45, Hf159 2.39", "H190": "N180 1.24, N188 1.32"}, "bader_charges_e": {"Hf159": 2.41, "N180": -1.22, "N188": -0.91, "H190": 0.49}, "gap_eV": {"r²SCAN+rVV10": 3.35, "HSE06-D3(BJ)": 4.09}, "dipole_e_Å": 0.78}, {"state": "the path's end", "is": "a minimum", "energy_eV": -0.08, "lengths_Å": {"H190–N180": 1.02, "Hf159–N188": 2.13, "N188–H190": 2.47, "Hf159–N180": 2.51}, "bonded_neighbours_Å": {"Hf159": "N134 2.08, N171 2.10, N188 2.13, N180 2.51, C162 2.48, C161 2.49, C163 2.54, C160 2.55, C164 2.59", "N180": "H190 1.02, C179 1.47, C181 1.48, Hf159 2.51", "N188": "H191 1.01, N189 1.43, Hf159 2.13", "H190": "N180 1.02"}, "bader_charges_e": {"Hf159": 2.41, "N180": -1.07, "N188": -0.92, "H190": 0.36}, "gap_eV": {"r²SCAN+rVV10": 3.3, "HSE06-D3(BJ)": 3.72}, "dipole_e_Å": 1.19}, {"state": "the surface after the step", "is": "a minimum", "lengths_Å": {"Hf159–N188": 2.03}, "stiff_vibrations_per_cm": [1401, 1663, 3414, 3495, 3506], "bonded_neighbours_Å": {"Hf159": "N134 2.02, N188 2.03, N171 2.07, C162 2.53, C163 2.53, C161 2.54, C160 2.55, C164 2.56", "N188": "H191 1.01, N189 1.43, Hf159 2.03"}, "bader_charges_e": {"Hf159": 2.37, "N188": -0.94}, "gap_eV": {"r²SCAN+rVV10": 3.47, "HSE06-D3(BJ)": 4.12}, "band_edges_from_the_vacuum_eV": {"r²SCAN+rVV10": {"highest_filled": -4.31, "lowest_empty": -0.84}, "HSE06-D3(BJ)": {"highest_filled": -4.89, "lowest_empty": -0.77}}, "dipole_e_Å": 0.71}, {"state": "the leaving gas", "is": "a molecule of C₂H₇N", "lengths_Å": {"H190–N180": 1.01}, "bonded_neighbours_Å": {"N180": "H190 1.01, C179 1.45, C181 1.45", "H190": "N180 1.01"}, "bader_charges_e": {"N180": -1.03, "H190": 0.34}, "homo_lumo_gap_eV": {"r²SCAN+rVV10": 5.15, "HSE06-D3(BJ)": 5.6}}]}, "structures": {"about": "Positions in Å of the reacting groups and the atoms that hold them, with the vacuum along +z. The slab is periodic in its plane, so two bonded atoms may be printed a cell apart. The minima and saddles are r²SCAN+rVV10's.", "the path's start": "Hf159 2.26 9.05 16.64; C179 0.96 9.92 19.39; N180 0.73 9.56 18.01; C181 -0.59 9.99 17.61; H182 0.24 9.44 20.07; H183 1.96 9.63 19.71; H184 0.87 11.01 19.56; H185 -0.76 9.85 16.54; H186 -0.75 11.07 17.81; H187 -1.40 9.46 18.15; N188 0.42 7.52 16.18; N189 -0.12 6.81 17.32; H190 -0.32 8.02 15.69; H191 0.69 6.79 15.51; H192 -1.11 6.63 17.15; H193 -0.05 7.49 18.07", "the saddle": "Hf159 2.35 8.97 16.57; C179 0.64 9.71 19.24; N180 0.45 9.50 17.81; C181 -0.68 10.29 17.33; H182 -0.29 9.57 19.80; H183 1.38 9.01 19.63; H184 1.00 10.73 19.45; H185 -0.79 10.19 16.25; H186 -0.57 11.36 17.55; H187 -1.62 9.95 17.79; N188 0.59 7.34 16.61; N189 0.51 6.04 17.23; H190 0.23 8.36 17.38; H191 0.21 7.23 15.67; H192 -0.35 5.99 17.77; H193 1.25 5.97 17.91", "the path's end": "Hf159 2.21 8.94 16.56; C179 1.31 9.91 19.78; N180 0.73 9.37 18.55; C181 -0.56 10.04 18.26; H182 0.58 9.94 20.60; H183 2.16 9.30 20.08; H184 1.67 10.92 19.59; H185 -0.93 9.69 17.29; H186 -0.40 11.11 18.20; H187 -1.29 9.84 19.05; N188 0.36 7.91 16.29; N189 -0.39 6.99 17.09; H190 0.50 8.39 18.71; H191 0.20 7.64 15.33; H192 -1.09 7.47 17.64; H193 0.22 6.48 17.73"}, "run_times": ["search for the lowest product with the learned potential PET-MAD and D3(BJ), 2 runs (193 to 197 atoms): 811 to 1,184 s each on 16 vCPUs (AMD EPYC, Intel Xeon).", "first guesses at the step's saddles with the learned potential PET-MAD and D3(BJ), 2 runs (193 to 197 atoms): 929 to 961 s each on 16 vCPUs (AMD EPYC).", "relaxations with a learned potential, and not DFT, 3 runs (183 to 193 atoms): 31 to 82 s each on one shared H100.", "checks of the proposed structures with the learned potential PET-MAD and D3(BJ), 3 runs (193 to 197 atoms): 87 to 1,150 s each on 8 vCPUs (AMD EPYC).", "r²SCAN+rVV10 relaxation in our DFT code, with the learned potential PET-MAD choosing the steps, 17 runs (159 to 193 atoms): 34 to 374 s each on 16 vCPUs (AMD EPYC, AMD EPYC 9755, Intel Xeon).", "r²SCAN+rVV10 single point in our DFT code, with a search for lower electronic states, 20 runs (159 to 193 atoms): 48 to 409 s each on 16 vCPUs (AMD EPYC, AMD EPYC 9755, Intel Xeon).", "r²SCAN+rVV10 relaxation of a molecule in our DFT code, with the learned potential PET-MAD choosing the steps (38 atoms): 113 s on 16 vCPUs (AMD EPYC).", "r²SCAN+rVV10 single point of a molecule in our DFT code, with a search for lower electronic states (38 atoms): 42 s on 16 vCPUs (AMD EPYC).", "search for the step's paths with the learned potential PET-MAD and D3(BJ) (193 atoms): 8,944 s on 16 vCPUs (Intel Xeon).", "searches for saddles and their ends with a learned potential, and not DFT, 3 runs (193 atoms): 27 to 577 s each on one shared H100.", "turning groups about their bonds, with no energies: 4 s on 4 vCPUs (AMD EPYC).", "r²SCAN+rVV10 relaxation of a molecule in our DFT code, with the learned potential PET-MAD choosing the steps, 3 runs (6 to 10 atoms): 12 to 32 s each on 8 vCPUs (AMD EPYC).", "r²SCAN+rVV10 single point of a molecule in our DFT code, with a search for lower electronic states, 3 runs (6 to 10 atoms): 12 to 31 s each on 8 vCPUs (AMD EPYC).", "r²SCAN+rVV10 search for saddles and their ends in our DFT code, with the learned potential PET-MAD choosing the steps (193 atoms): 1,553 s on 16 vCPUs (AMD EPYC).", "rev-vdW-DF2 single point in our DFT code, with a search for lower electronic states, 2 runs (183 to 187 atoms): 74 to 99 s each on 16 vCPUs (AMD EPYC 9755, Intel Xeon).", "RPBE single point in our DFT code, with a search for lower electronic states, 2 runs (183 to 187 atoms): 39 to 57 s each on 16 vCPUs (AMD EPYC, AMD EPYC 9755).", "HSE06-D3(BJ) single point in our DFT code, with a search for lower electronic states (183 atoms): 14 s on one H100.", "ωB97M-V single point in our DFT code, with a search for lower electronic states (183 atoms): 27 s on one H100.", "rev-vdW-DF2 single point of a molecule in our DFT code, with a search for lower electronic states, 2 runs (6 to 10 atoms): 9 to 29 s each on 8 vCPUs (AMD EPYC).", "RPBE single point of a molecule in our DFT code, with a search for lower electronic states, 2 runs (6 to 10 atoms): 5 to 17 s each on 8 vCPUs (AMD EPYC, Intel Xeon).", "HSE06-D3(BJ) single point of a molecule in our DFT code, with a search for lower electronic states, 2 runs (6 to 10 atoms): 11 to 33 s each on 8 vCPUs (AMD EPYC).", "ωB97M-V single point of a molecule in our DFT code, with a search for lower electronic states, 2 runs (6 to 10 atoms): 32 to 94 s each on 8 vCPUs (AMD EPYC, Intel Xeon).", "HSE06-D3(BJ) single point in our DFT code, with a search for lower electronic states (187 atoms): 15 s on one H200.", "ωB97M-V single point in our DFT code, with a search for lower electronic states (187 atoms): 28 s on one H200.", "rev-vdW-DF2 single points on 4 structures in our DFT code, with a search for lower electronic states (193 atoms): 218 s on 16 vCPUs (Intel Xeon).", "RPBE single points on 4 structures in our DFT code, with a search for lower electronic states (193 atoms): 232 s on 16 vCPUs (AMD EPYC).", "HSE06-D3(BJ) single points on 4 structures in our DFT code, with a search for lower electronic states (193 atoms): 77 s on one H200.", "ωB97M-V single points on 4 structures in our DFT code, with a search for lower electronic states (193 atoms): 112 s on one H200.", "r²SCAN+rVV10 force constants by finite differences in our DFT code, 5 runs (183 to 193 atoms): 464 to 1,256 s each on 16 vCPUs (AMD EPYC).", "r²SCAN+rVV10 force constants by finite differences in our DFT code, 2 runs (6 to 10 atoms): 61 to 279 s each on 8 vCPUs (AMD EPYC, Intel Xeon)."]}